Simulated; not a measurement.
{"formula": "Cs", "space_group": "Im-3m", "property": "the elastic constants, and the bulk, shear and Young's moduli, in a hybrid", "method": {"name": "small strains in a hybrid, starting from the crystal as relaxed in HSEsol", "program": "dft", "run_in": "HSEsol", "as_run": ["The DFT code strained the relaxed crystal in HSEsol. Its stresses are corrected for a coarse k-mesh by runs of r²SCAN. r²SCAN has next to no gap there, so that correction is rough."], "by_quantity": ["elastic constant C₁₁, elastic constant C₁₂, elastic constant C₁₃, elastic constant C₃₃, elastic constant C₄₄, elastic constant C₆₆: HSEsol; from a calculation that gave no moduli"], "in_general": "The crystal is strained slightly along each independent direction, in the hybrid that relaxed it and its own magnetic order. Each cell's atoms are relaxed on a coarse k-mesh, and r²SCAN's change of stress on a fine one corrects for that, except in a magnetic or correlated insulator, or where a strain nearly closes r²SCAN's gap. The moduli are Hill's means at 0 K. The DFT code relaxes the crystal and each strained cell's atoms, and gives the stresses. Our own scripts combine them and fit the constants.", "caveats": ["Those differ slightly, which adds to the error of any difference between the runs, and can by itself fail a check."]}, "caution": "Some of these results are doubtful; see the notes after them.", "values": {"bulk_modulus_in_GPa": null, "shear_modulus_in_GPa": null, "Young's_modulus_in_GPa": null}, "structure": {"cell": {"a": 6.127}, "sites": [["Cs", "2a", 0, 0, 0]], "relaxed_in": "HSEsol", "starting_structure": "a measured one from the Crystallography Open Database"}, "notes_on_the_results": {"notes": ["The DFT code strained the relaxed crystal in HSEsol. Its stresses are corrected for a coarse k-mesh by runs of r²SCAN. r²SCAN has next to no gap there, so that correction is rough.", "Elastic constants in GPa (atoms relaxed under strains of about 2%): C₁₁ = 2.3, C₁₂ = 1.9, C₄₄ = 1.5.", "Hill's mean would give a bulk modulus of 2.1 GPa and a shear modulus of 0.7 GPa. Those may be far off, and don't count as results, since a strain in the proportions ε₁ = ε₂ = −0.5, ε₃ = 1 costs too little to tell whether the crystal is mechanically stable.", "With 729 k-points on the coarse mesh in place of 512, it isn't clearly stable either."], "on_the_method": {"caveats": ["With 729 k-points on the coarse mesh in place of 512, it isn't clearly stable either."]}}, "run_times": {"this_calculation": ["r²SCAN relaxation in a fixed cell for the elastic constants (1 atom, 16×16×16 k-mesh, 1 step): 5 s on 4 vCPUs (AMD EPYC).", "r²SCAN relaxation in a fixed cell for the elastic constants, 2 runs (1 atom, 16×16×16 k-mesh, 1 step): 6 to 8 s each on 16 vCPUs (AMD EPYC).", "HSEsol relaxation in a fixed cell for the elastic constants, 2 runs (1 atom, 8×8×8 k-mesh, 1 step): 56 to 62 s each on 16 vCPUs (AMD EPYC).", "r²SCAN single point for the elastic constants, 4 runs (1 atom): from 5 s (8×8×8 k-mesh) to 13 s (9×9×9 k-mesh) on 4 vCPUs, summing to 38 s.", "r²SCAN single point for the elastic constants, 2 runs (1 atom, 16×16×16 k-mesh): 8 to 13 s each on 4 vCPUs (AMD EPYC).", "HSEsol single point for the elastic constants, 2 runs (1 atom, 9×9×9 k-mesh): 71 to 80 s each on 16 vCPUs (AMD EPYC).", "Together these used 80 vCPU-minutes."]}}